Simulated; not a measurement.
{"formula": "Na3Cr3VO8", "space_group": "C2", "property": "altermagnetism and spin splitting", "method": {"name": "r²SCAN+U (U = 1 eV on Cr and 1 eV on V)", "program": "dft", "known_error": "Its classing of a given order agreed with a second analysis for all 137 antiferromagnets in our tests, so it is as sure as the calculated order and structure."}, "notes": ["These values belong to the calculated collinear order, which may well not be the real one, and another order would have others.", "The remaining notes are on the crystal's structure and ground state.", "In our tests on oxides, the gap in r²SCAN with a U missed measured ones by 0.5 eV on average, and was about as often too wide as too narrow.", "r²SCAN+U can choose the wrong magnetic order, or give one to a crystal that really has none.", "With a U, an order of the d orbitals can distort a crystal far more than it really does."], "caution": "The crystal's structure or ground state is in some doubt; see the notes after the results.", "structure": {"cell": {"a": 10.238, "b": 5.882, "c": 6.38, "beta": 122.26}, "sites": [["Na", "2a", 0, 0, 0], ["Na", "4c", 0.2498, 0.2476, 0.9997], ["Cr", "2b", 0, 0.5004, 0.5], ["Cr", "4c", 0.249, 0.746, 0.4988], ["V", "2b", 0, 0.9996, 0.5], ["O", "4c", 0.0171, 0.7586, 0.3103], ["O", "4c", 0.0183, 0.2415, 0.3126], ["O", "4c", 0.2272, 0.9964, 0.6926], ["O", "4c", 0.2317, 0.4964, 0.6967]], "relaxed_in": "r²SCAN+U (U = 1 eV on Cr and 1 eV on V)", "starting_structure": "a calculated one from the Alexandria database"}, "values": {"is_altermagnet": false, "largest_spin_moment_within_a_sphere_μB": 2.44}, "ground_state": {"method": "r²SCAN+U", "program": "dft", "energy_above_hull_meV_per_atom": 23, "magnetic_order": "antiferromagnetic", "kind_of_order_is_decided_in_this_method": false}, "notes_on_the_results": {"notes": ["In the calculated order, spins are opposed in all of the Cr1–Cr2 pairs at 2.93 Å and in all of the Cr1–V pairs at 2.94 Å. An element's sites are numbered as they come in the structure. The real crystal's pattern can be another.", "It isn't an altermagnet, since a translation takes one spin's atoms to the other's, which makes the two spins' bands the same at every k-point. None of the orders that were searched is one.", "The remaining notes are on the crystal's structure and ground state.", "The crystal's structure is within 0.1 Å of space group R-3m.", "The crystal's relaxation began in space group R-3m with 15 atoms in the primitive cell, and didn't keep that symmetry.", "The magnetic order is undecided, since the lowest states are too close to rank with confidence."]}}